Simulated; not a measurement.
{"formula": "TiNiGe", "space_group": "F-43m", "property": "band gap under pressure", "method": {"name": "r²SCAN, from cells of slightly less and more volume with the shape and atoms relaxed, at 0 K", "program": "dft", "known_error": "In our tests of r²SCAN on nine mostly stiff crystals without moments, the gap's dE/d ln V was on average 1.0 eV from the measured one and its dE/dP 7 meV per GPa, though a soft crystal's error per GPa can be many times that."}, "notes": ["The remaining notes are on the crystal's structure and ground state.", "In an intermetallic compound, boride, carbide or silicide of a transition metal, the gap in r²SCAN can be too wide as well as too narrow."], "caution": "Some of these results are doubtful; see the notes after them.", "values": {"gap_slope_with_pressure_meV_per_GPa": 5.9, "gap_slope_with_log_volume_eV": -0.94, "least_direct_gap_slope_with_log_volume_eV": -0.61, "hydrostatic_bulk_modulus_GPa": 160}, "structure": {"cell": {"a": 5.619}, "sites": [["Ti", "4a", 0, 0, 0], ["Ni", "4c", 0.25, 0.25, 0.25], ["Ge", "4b", 0.5, 0.5, 0.5]], "relaxed_in": "r²SCAN", "starting_structure": "a calculated one from the Alexandria database"}, "ground_state": {"method": "r²SCAN", "program": "dft", "energy_above_hull_meV_per_atom": 0, "band_gap_eV": 0.75, "magnetic_order": "none"}, "notes_on_the_results": {"notes": ["With 2% less and more volume (steps of 0.02 in ln V), and the shape and atoms relaxed, the pressure changes by +3.34 and −3.06 GPa, which is a bulk modulus of 160 GPa.", "The r²SCAN gap changes by +19 meV when squeezed and by −19 meV when stretched, so dE/d ln V is −0.94 eV and dE/dP is 5.9 meV per GPa.", "The least direct gap changes by +11 meV when squeezed and by −13 meV when stretched, so its dE/d ln V is −0.61 eV and its dE/dP is 3.8 meV per GPa.", "A slope of under 1 eV in the volume is within the method's error, so even its sign is unsure."]}, "run_times": {"this_property": ["r²SCAN relaxation in a fixed cell, 3 runs (3 atoms, 1,024 k-points, 1 step): 7 s each on 4 vCPUs (AMD EPYC), summing to 21 s.", "r²SCAN single point with band energies, 3 runs (3 atoms, 8×8×8 k-mesh, bands at 32 k-points): 5 to 6 s each on 4 vCPUs (AMD EPYC), summing to 17 s.", "Together these used 2.5 vCPU-minutes."]}}